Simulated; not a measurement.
{"formula": "FeRh", "space_group": "R-3m", "property": "altermagnetism and spin splitting", "method": {"name": "r²SCAN", "program": "dft", "known_error": "Its classing of a given order agreed with a second analysis for all 137 antiferromagnets in our tests, so it is as sure as the calculated order and structure."}, "notes": ["The remaining notes are on the crystal's structure and ground state.", "r²SCAN puts the magnetic metals Cr, Fe and Co too low in energy beside many of their compounds, so one that has been made can seem unstable, most of all where that element is among its competing phases.", "r²SCAN can give a metal moments that are too large, or that the real one lacks, and can choose the wrong order."], "caution": "The crystal's structure or ground state is in some doubt; see the notes after the results.", "structure": {"cell": {"a": 2.672, "c": 12.693}, "sites": [["Fe", "3a", 0, 0, 0], ["Rh", "3b", 0, 0, 0.5]], "relaxed_in": "r²SCAN", "starting_structure": "a calculated one from the Materials Project"}, "values": {"is_altermagnet": false, "largest_spin_moment_within_a_sphere_μB": 3.14}, "measured": ["Measured on FeRh (CsCl type, Pm-3m): ordered moment 3.3 μB (for Fe, antiferromagnetic state, low temperature, near-equiatomic).", "Measured on FeRh (CsCl structure, Pm-3m): ordered moment 3 μB (for Fe, neutron scattering).", "Measured on FeRh (CsCl type, Pm-3m): ordered moment 3.17 μB (for Fe, ferromagnetic state above 320 K, near-equiatomic)."], "ground_state": {"method": "r²SCAN", "program": "dft", "energy_above_hull_meV_per_atom": 154, "magnetic_order": "antiferromagnetic"}, "notes_on_the_results": {"notes": ["In the calculated order, spins are parallel out to 2.67 Å, and opposed in all of the Fe–Fe pairs at 4.50 Å and in none at 4.63 Å. The real crystal's pattern can be another.", "It isn't an altermagnet, since a translation takes one spin's atoms to the other's, which makes the two spins' bands the same at every k-point. None of the orders that were searched is one.", "The remaining notes are on the crystal's structure and ground state.", "The crystal lies 154 meV per atom above another structure of this formula, a measured one (COD 1541194) in space group Pm-3m.", "Against the structure on which the magnetic orders were first compared, the lowest one's relaxation strains the crystal by up to 2.0%."]}}